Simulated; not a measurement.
{"film": "amorphous InGaZnO₄ (cooled at 270 K/ps)", "defect": "one Cl in place of an O", "series": "Cl atoms in place of O in amorphous InGaZnO₄ (cooled at 270 K/ps), from site to site", "method": "Plane-wave PAW DFT in our DFT code, at the one k-point (¼, ¼, ¼) and at the film's own fixed lattice. r²SCAN found the structures, with the middle of a smooth cutoff at 330 eV in the searches and then at 540 eV. HSE06, DD-PBE0 and HISS are single points at those structures, at 510 eV. DD-PBE0 has 1/ε∞ = 0.279 of exact exchange, by the film's calculated ε∞, and HISS is a double range-separated hybrid. An even number of electrons was relaxed without spin, and then tested for a lower magnetic state in r²SCAN, but not in the hybrids. \"HSE06, relaxed\" is no single point, but has each structure converged again in HSE06. At each charge DFT relaxed starting structures about the site. Where a first round of those gave a form of the wanted sort, with an even number of electrons, a learned potential proposed more. The lowest form of that sort was taken, which needn't be the lowest in the cell. Where hops were searched, it then settled, step by step, into any lower minimum that it reaches with its charge kept, either over less than 0.2 eV or, if that minimum is no hop away, by a way no higher than its lowest hop. The film wasn't annealed about it. At +1 it's the ion Cl⁻ at the chosen O's site, or within 2.5 Å of it. At −1, r²SCAN searched for a form that traps two further electrons on metals, of which one lies within 4.2 Å of that site or of the ion. Where there is none, or the level (+1/−1) lies over the conduction edge, it's a shallow donor as far as this search shows, and any such trap is at most metastable. Its starts had the ion at or beside its site, so that form and level are for an ion that has had no time to diffuse away. Parting into a neutral vacancy and a distant ion is often lower, and is estimated apart, where both were calculated. That adds the vacancy's formation energy to that of the added ion that is its cell's lowest in r²SCAN, with no interaction or barrier. Charge 0 wasn't searched, since all three traps of one electron that we tested gave it to the band in a larger cell. A formation energy has the Fermi level at the same method's conduction edge, counts Cl from ½Cl₂ and O from ½O₂ at rest, and has Kumagai and Oba's correction for a charge's images. A level (q/q′) is the Fermi level at which those charges' lowest forms tie. Unless they say otherwise, levels are counted from the same method's conduction edge in the perfect cell, with its atoms at rest, so a positive one is in the band. The valence edge is that cell's highest filled level, and a level under it means that the holes would rather be in the band. Two charges' forms may lie at different places, and what is calculated from both then includes the energy of that move. The edges are from a 2×2×2 mesh through Γ. Electrons that spread over more than a quarter of the atoms are the band's, and give no value. Atoms' charges and spins, lengths and harmonic wavenumbers are r²SCAN's, the last with all but the defect's own atoms held. A free energy adds the ideal gases, those atoms' modes and an O₂'s spin states, less the chosen O's three modes for each O of the film that those atoms include or replace, and no other change in the film's vibrations or edges. To see whether the glass itself had relaxed, each of r²SCAN's forms was undone and relaxed, which can miss a gain. A form one hop away wasn't, and may include one. It's the end of a hop that was recorded, and others may end lower. In, Ga and Zn count as bonded to O, F or N within 2.65, 2.35 and 2.5 Å, and to Cl within 0.35 more. Two anions are bonded within 2.1 Å, or 2.3 with Cl. A metal's count of O leaves out an added O₂. Its bond to O is broken or made if it passes that length by 0.15 Å on both sides. Coordinates are in Å from the middle of the defect's anions, or from the O that has most of a lone hole, as are a form's distances to the chosen site and to other forms. The film's change leaves out any atom that is added or taken out, with its bonds.", "film's_making": "The film is modelled by 8 cubic, periodic and stoichiometric cells of 168 atoms, with no surface and no hydrogen of their own. A learned potential cooled each from a melt, at 270 K/ps from 1,900 to 700 K, at no pressure. r²SCAN relaxed the cells to zero pressure, though a cube keeps a shear stress of about 1 GPa, and aged them: it put a vacancy (neutral, and +2) or a proton at each O, or a hydride beside each metal atom, relaxed, undid that and relaxed again, and kept any form that was over 0.04 eV lower with no O–O or metal–metal bond. A wider search can still find lower ones. A sputtered or ALD film isn't made so, and its structure may differ.", "known_errors": "At 30 sites of ten such defects in three compositions, r²SCAN's search was repeated with up to twice the starts and other random shakes. Of their 55 forms, 51 kept their energy within 0.05 eV. The other four differed by 0.3 to 0.5 eV (20 to 35% of r²SCAN's mean gap), two each way, so a search can miss a lower form. The two that fell were among the five traps beside F or Cl, so the level (+1/−1) may well be too high, there by 0.15 eV. In cells four times as large, relaxed again in r²SCAN at the lower cutoff and with no new search, 55 formation energies moved by 0.13 eV, and 39 levels by 0.12 (root mean squares; both about 9% of that gap). Those of charged added O, of two holes and of two trapped electrons moved by up to 0.5. At the same structures, 16 r²SCAN levels differed in VASP by 0.04 eV, and 47 formation energies by 0.08 (root mean squares; 3 and 6% of that gap). At 15 sites this defect's formation energy at +1 was higher there, by 0.13 eV (9%) on average, for a reason that we haven't traced. From each method's conduction edge, 27 two-electron levels of added O, and of N, F or Cl in an O's place, lay on average 0.60 eV higher in r²SCAN than in the RPA with G₀W₀'s edge, and 0.42 higher in HSE06 (20 and 14% of G₀W₀'s gap). DD-PBE0's and HISS's differed from the RPA's by 2 and 4% of it (root mean squares).", "lab_check": "No energy or level of this defect in an amorphous film was compared with a measurement, so those and their trends with composition are unchecked. In crystals, the enthalpies of making ZnCl₂, GaCl₃ and InCl₃ from their metals' oxides and Cl₂, with O₂ given off, were compared with measured ones, at 298 K and with r²SCAN's harmonic modes. HSE06's were 0.06 eV off for each Cl (a root mean square; 25% of these small enthalpies), within our bar of 0.2 eV, r²SCAN's 28%, DD-PBE0's 24% and HISS's 9%. HSE06's changes between metals were off by 12% of the measured changes, within our bar of 50%. None has dispersion, which would lower these open crystals, so errors may cancel there. HSE06's gap of amorphous InGaZnO₄ is 21% under measured ones, and DD-PBE0's and HISS's are 8 to 9% over.", "cell": {"atoms": "In24 Ga24 Zn24 O96", "side_Å": 13.01, "film's_density_g/cm³": 5.75}, "site": "cell 3, site 167 (In2Zn2), an O that was chosen at random, apart from its cell's others", "that_O_in_the_perfect_film": {"its_metals_(and_how_many_O_each_has)": "Zn at 1.87 Å (4 O), Zn at 1.98 Å (5 O), In at 2.08 Å (6 O), In at 2.22 Å (6 O)", "Bader_charge_e": -1.28, "electron's_potential_energy_over_the_mean_at_O_eV": 0.01, "atoms_within_3.5_Å_of_it_xyz": "O 0.00 0.00 0.00; Zn 1.79 0.53 0.11; Zn -1.15 1.17 1.11; In -0.73 -1.91 0.37; In -0.85 0.46 -2.00; O -1.79 1.94 -0.72; O -2.22 -1.23 -1.16; O -2.32 -0.46 1.55; O 0.40 2.81 0.68; O 0.77 -0.56 -2.86; O 2.45 -0.05 1.87; O 0.49 2.16 -2.21; O 0.63 -2.90 -1.22; O 0.92 -2.73 1.44; O 3.10 -0.84 -0.57; Ga -0.25 3.32 -1.02"}, "cell's_gap_eV": {"r²SCAN": 1.24, "HSE06": 2.32, "DD-PBE0": 3.29, "HISS": 3.19, "HSE06, relaxed": 2.4}, "calculated_static_permittivity_in_the_correction": 12.3, "charges": [{"charge": "+1", "starting_structures": "35", "it_is": "a chloride ion", "its_anions": [{"atom": "Cl", "its_metals_(and_how_many_O_each_has)": "Zn at 2.25 Å (3 O), Zn at 2.50 Å (4 O)", "Bader_charge_e": -0.65}], "from_the_chosen_site_Å": 1.16, "film's_change": {"furthest_move": "In by 2.00 Å", "move_over_0.5_Å": "5 In, 7 Zn and 15 O", "bonds_broken": "5 In–O, 1 Ga–O and 11 Zn–O", "bonds_made": "6 In–O, 1 Ga–O and 12 Zn–O"}, "atoms_within_3.5_Å_xyz": "Cl 0.00 0.00 0.00; Zn -1.82 1.28 0.36; Zn 1.01 1.02 -2.05; O 2.30 -0.40 -1.74; Ga 1.70 0.89 2.29; O -2.94 -0.44 0.64; O 2.82 0.86 0.82; O 0.28 3.32 -0.20; O 0.13 0.62 3.29; O -2.20 2.12 -1.44; In -2.02 -2.60 0.87; O 2.21 -2.13 1.57; O -1.06 -2.06 2.60", "its_own_atoms'_wavenumbers_cm⁻¹": [287, 155, 110], "formation_energy_eV": {"r²SCAN": 0.43, "HSE06": 0.89, "DD-PBE0": 1.34, "HISS": 1.58, "HSE06, relaxed": 0.9}, "of_which_the_images'_correction_in_r²SCAN_eV": 0.09, "to_add_for_a_free_energy_eV": {"against": "1 bar of Cl₂ and 0.2 bar of O₂"}}, {"charge": "−1", "starting_structures": "41, of which 29 shared their charge with a band, or had no bond to hold it", "it_is": "a chloride ion, with two electrons trapped near it", "its_anions": [{"atom": "Cl", "its_metals_(and_how_many_O_each_has)": "Zn at 2.27 Å (3 O)", "Bader_charge_e": -0.69}], "trapped_electrons": {"of_the_highest_filled_level": "Ga with 3 O has 22% (and gains 0.70 e), In with 4 O has 14% (and gains 0.50 e)", "closest_of_those_metals": "Ga–In at 2.62 Å, against 3.64 in the perfect film"}, "from_the_chosen_site_Å": 0.82, "film's_change": {"furthest_move": "O by 2.86 Å", "move_over_0.5_Å": "20 O, 7 In, 6 Zn and 1 Ga", "bonds_broken": "8 In–O, 2 Ga–O and 6 Zn–O", "bonds_made": "7 In–O, 2 Ga–O and 9 Zn–O"}, "atoms_within_3.5_Å_xyz": "Cl 0.00 0.00 0.00; Zn -1.39 1.71 0.53; Zn 1.72 1.09 -2.12; O -2.81 -0.45 0.98; In -1.26 0.76 -2.63; O 2.90 -0.27 -0.97; O 0.71 -0.37 -3.15; O 0.06 3.25 0.08; In -1.90 -2.39 1.17; O -2.05 2.22 -1.27; O 0.08 -3.16 0.89; Ga 1.78 0.82 2.65; In 1.98 -1.70 -2.12; O -2.60 -0.72 -2.16", "its_own_atoms'_wavenumbers_cm⁻¹": [255, 140, 110], "trapped_electrons'_Kohn–Sham_level_from_the_conduction_edge_eV": {"r²SCAN": -0.73, "HSE06": -1.41, "DD-PBE0": -2.31, "HISS": -2.01, "HSE06, relaxed": -1.47}, "formation_energy_eV": {"r²SCAN": 2.25, "HSE06": 2.24, "DD-PBE0": 1.89, "HISS": 2.37, "HSE06, relaxed": 2.18}, "of_which_the_images'_correction_in_r²SCAN_eV": 0.08, "to_add_for_a_free_energy_eV": {"against": "1 bar of Cl₂ and 0.2 bar of O₂"}}], "between_the_charges'_forms_in_r²SCAN_Å": {"+1 and −1": 0.4}, "levels_from_the_conduction_edge_eV": {"(+1/−1)": {"r²SCAN": 0.91, "HSE06": 0.67, "DD-PBE0": 0.28, "HISS": 0.39, "HSE06, relaxed": 0.64}}, "stablest_of_these_charges_at_the_conduction_edge,_before_any_hop": {"r²SCAN": "+1", "HSE06": "+1", "DD-PBE0": "+1", "HISS": "+1", "HSE06, relaxed": "+1"}, "those_methods_agree_on_it": true, "formation_energy_of_this_site's_bare_vacancy,_before_any_settling_elsewhere,_by_charge_eV": {"+2": {"r²SCAN": 4.05, "HSE06": 4.4, "DD-PBE0": 5.34, "HISS": 5.74, "HSE06, relaxed": 4.44}, "0": {"r²SCAN": 3.87, "HSE06": 3.7, "DD-PBE0": 3.78, "HISS": 4.26, "HSE06, relaxed": 3.69}}, "energy_of_filling_it_from_½Cl₂,_with_electrons_at_the_conduction_edge_eV": {"from charge 0 to +1": {"r²SCAN": -3.45, "HSE06": -2.8, "DD-PBE0": -2.44, "HISS": -2.68, "HSE06, relaxed": -2.79}, "from charge +2 to +1": {"r²SCAN": -3.62, "HSE06": -3.51, "DD-PBE0": -4.0, "HISS": -4.16, "HSE06, relaxed": -3.54}}, "if_it_parts_into_that_vacancy_and_a_distant_ion": {"added_ions_compared_in_this_cell": 1, "formation_energy_of_the_lowest_at_−1_eV": {"r²SCAN": -1.89, "HSE06": -1.76, "DD-PBE0": -2.22, "HISS": -2.27, "HSE06, relaxed": -1.79}, "its_sum_with_the_neutral_vacancy's_eV": {"r²SCAN": 1.98, "HSE06": 1.94, "DD-PBE0": 1.57, "HISS": 2.0, "HSE06, relaxed": 1.9}, "that_sum_over_the_searched_form_at_−1_eV": {"r²SCAN": -0.27, "HSE06": -0.3, "DD-PBE0": -0.33, "HISS": -0.37, "HSE06, relaxed": -0.28}, "level_(+1/−1)_with_that_sum,_from_the_conduction_edge_eV": {"r²SCAN": 0.78, "HSE06": 0.52, "DD-PBE0": 0.11, "HISS": 0.21, "HSE06, relaxed": 0.5}}, "notes": ["At charge +1, this is the form into which it settled while its hops were searched, 0.96 eV under the first search's lowest in r²SCAN. ", "At charge +1, the film doesn't go back once the defect is undone, but in r²SCAN stays 0.24 eV over where it began.", "At charge −1, the film doesn't go back once the defect is undone, but in r²SCAN stays 1.58 eV over where it began.", "In r²SCAN, HSE06, DD-PBE0, HISS and relaxed HSE06 it's a shallow donor here, unless the ion can leave its site behind, and this form at −1 is at most metastable."], "note_on_the_runs": "A run of rough relaxations has up to four, with the time of all and the steps of the longest.", "run_times": ["rough r²SCAN relaxations of a search, in our DFT code, 44 runs (168 atoms): 102 to 3,394 s each on 4 vCPUs (AMD EPYC, Intel Xeon).", "relaxations with a learned potential, and not DFT (168 atoms): 4 s on one shared H100.", "r²SCAN relaxation and single point, in our DFT code, 7 runs (168 atoms): 244 to 730 s each on 8 vCPUs (AMD EPYC, Intel Xeon).", "single points in HSE06, DD-PBE0, HISS, with the search for lower states, in our DFT code, 3 runs (168 atoms): 43 to 47 s each on one H100.", "HSE06 relaxation and single point, in our DFT code, 3 runs (168 atoms): 27 to 30 s each on one H100.", "r²SCAN force constants by finite differences, in our DFT code, 4 runs (168 atoms): 189 to 672 s each on 8 vCPUs (AMD EPYC, Intel Xeon).", "the molecule Cl₂ in each method, with its modes, in our DFT code (2 atoms): 148 s on 8 vCPUs (AMD EPYC).", "the molecule O₂ in each method, in our DFT code (2 atoms): 69 s on one H200.", "rough r²SCAN relaxations of a search, in our DFT code (168 atoms): 48 s on 8 vCPUs (AMD EPYC).", "single points in HSE06, DD-PBE0, HISS, with the search for lower states, in our DFT code (168 atoms): 41 s on one H200.", "HSE06 relaxation and single point, in our DFT code (168 atoms): 22 s on one H200.", "single points in r²SCAN, HSE06, DD-PBE0, HISS, with the search for lower states, in our DFT code (168 atoms): 120 s on one H200.", "single points in HSE06, with the search for lower states, in our DFT code (168 atoms): 39 s on one H200."]}